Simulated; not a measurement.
{"formula": "Ni4Cu3Si", "space_group": "I4/mmm", "property": "electric field gradients and quadrupole couplings", "method": {"name": "r²SCAN", "program": "our DFT code", "known_error": "In our tests on 74 crystals, 83 quadrupole couplings of various elements lay typically 10% from the measured ones, and within 25% four times in five, though small ones can be far off."}, "notes": ["The gradients are for atoms at rest. Vzz is the tensor's principal value of largest size. A coupling is the size of eQVzz/h, for the isotope's tabulated quadrupole moment Q (Stone, IAEA, INDC(NDS)-0833, 2021). A site's number counts its element's sites in the structure's order.", "The gradient at Ni is less sure than the known error says. In our repeats of gradients over 0.3 × 10²¹ V/m² that passed our other checks, our DFT code's and VASP's sizes differed by over a quarter at 17 of 48 sites of Ni and 12 of 44 of Ir, against 4% of all others."], "caution": "Some of these results are doubtful; see the notes after them.", "values": {"sites": {"Ni": {"Vzz_1e21_V_per_m2": -3.26, "asymmetry": 0.04, "isotope": "61Ni", "quadrupole_coupling_size_MHz": 12.8, "highest_NQR_line_MHz": 6.38}, "Cu1": {"Vzz_1e21_V_per_m2": -2.94, "asymmetry": 0.0, "Vzz_axis": "along c", "isotope": "63Cu", "quadrupole_coupling_size_MHz": 15.7, "highest_NQR_line_MHz": 7.83}, "Cu2": {"Vzz_1e21_V_per_m2": 0.56, "asymmetry": 0.0, "Vzz_axis": "along c", "isotope": "63Cu", "quadrupole_coupling_size_MHz": 2.98, "highest_NQR_line_MHz": 1.49}, "Si": {"Vzz_1e21_V_per_m2": -0.75, "asymmetry": 0.0}}}, "structure": {"cell": {"a": 3.691, "c": 12.679}, "sites": [["Ni", "8g", 0, 0.5, 0.1196], ["Cu", "2a", 0, 0, 0], ["Cu", "4e", 0, 0, 0.2489], ["Si", "2b", 0, 0, 0.5]], "relaxed_in": "r²SCAN", "starting_structure": "a calculated one from the Alexandria database"}, "ground_state": {"method": "r²SCAN", "program": "our DFT code", "energy_above_hull_meV_per_atom": 53, "magnetic_order": "none"}, "notes_on_the_results": {"notes": ["By Löwdin's projections, Cu1's d orbitals hold 9.71 electrons, and dxy + dx²−y² − (dxz + dyz)/2 − dz² is −0.03, with z along the axis of Vzz; Cu2's d orbitals hold 9.75 electrons, and dxy + dx²−y² − (dxz + dyz)/2 − dz² is +0.02, with z along the axis of Vzz. These counts move charge from anions to cations, so they compare only between sites with like neighbours, and to about 0.03 electron. A positive imbalance makes Vzz more positive, but uneven p orbitals, which aren't counted, often outweigh it.", "At Ni and Si, a coarser mesh of k-points may change the gradient by up to a quarter, or by 0.04 × 10²¹ V/m² where it is small."]}, "run_times": {"this_property": ["Our DFT code, r²SCAN single point with electric field gradients (8 atoms, 4,608 k-points): 16 s on 16 vCPUs (AMD EPYC).", "Our DFT code, r²SCAN single point with electric field gradients (8 atoms, 2,304 k-points): 38 s on 4 vCPUs (AMD EPYC).", "Our DFT code, r²SCAN single point (8 atoms, 1,125 k-points): 28 s on 4 vCPUs (AMD EPYC).", "Together these used 8.7 vCPU-minutes."]}}